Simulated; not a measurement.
{"formula": "B4C", "space_group": "Cm", "property": "the electronic and static permittivities, Born charges and optical vibrations at Γ", "method": {"name": "the dielectric response, starting from the crystal as relaxed in revPBE+D3", "program": "our DFT code", "run_in": "revPBE+D3", "as_run": ["Our DFT code calculated the response to a field and the vibrations at Γ by perturbation theory in revPBE+D3, for the relaxed crystal. The k-mesh may be coarse for the vibrations. It wasn't refined further, since a small error in their forces would change the static permittivity by under 4%."], "by_quantity": ["birefringence: revPBE+D3, of the electrons alone, at long wavelengths; in size", "refractive index: revPBE+D3, of the electrons alone, at long wavelengths"], "in_general": "Perturbation theory gives the electronic permittivity and, except in most magnets, the Born charges. Where it can't take the ground state's functional, another stands in. Harmonic vibrations give the ions' part. Against measurements, r²SCAN's electronic permittivity was typically 5% off (HSE06's 2%), at worst 31% high or 66% low, and the top frequency 3%. Across 120 crystals, r²SCAN's static permittivity was typically 4% off below 20, and 21% above. Our DFT code gives the electrons' response and force constants. A repeat uses VASP. Our own scripts take slopes where runs give only forces or Berry phases, impose symmetry and sum rules, find the modes, and apply Gonze and Lee's formulas.", "caveats": ["Real boron carbide has mostly B₁₁C icosahedra and C–B–C chains, and is rhombohedral because the C takes different places in different icosahedra. In this ordered monoclinic model it always takes the same."]}, "notes": ["Our DFT code calculated the response to a field and the vibrations at Γ by perturbation theory in revPBE+D3, for the relaxed crystal. The k-mesh may be coarse for the vibrations. It wasn't refined further, since a small error in their forces would change the static permittivity by under 4%."], "values": {"electronic_permittivity": 7.07, "static_permittivity": 8.3, "refractive_index": 2.659, "birefringence": 0.037, "lowest_optical_vibration_at_Γ_in_cm⁻¹": 352, "highest_vibration_at_Γ_without_the_longitudinal_shift_in_cm⁻¹": 1609, "highest_vibration_at_Γ_with_the_longitudinal_shift_in_cm⁻¹": 1639}, "structure": {"cell": {"a": 8.7, "b": 5.561, "c": 5.01, "beta": 118.68}, "sites": [["B", "2a", 0, 0, 0], ["B", "2a", 0.1846, 0, 0.6572], ["B", "2a", 0.3828, 0, 0.6311], ["B", "2a", 0.6934, 0, 0.807], ["B", "4b", 0.0243, 0.1626, 0.3248], ["B", "4b", 0.1324, 0.2571, 0.1181], ["B", "4b", 0.2505, 0.2546, 0.5141], ["B", "4b", 0.3566, 0.1612, 0.3031], ["C", "2a", 0.1968, 0, 0.9939], ["C", "2a", 0.5713, 0, 0.9232], ["C", "2a", 0.8189, 0, 0.7001]], "relaxed_in": "revPBE+D3", "starting_structure": "a calculated one from the Materials Project"}, "notes_on_the_results": {"notes": ["Electronic permittivity ε∞, with the ions held: 7.13 along b, and from 6.94 to 7.14 in the plane of a and c, with a mean of 7.07. Well below the gap and above the vibrations, the mean gives a refractive index of 2.659, and the birefringence is 0.037.", "Born charges in e, as means over directions, with their range over an element's sites: B −0.20 to +2.46, C −1.85 to −0.68.", "Static permittivity, with the ions free and the cell held: 8.82 along b, and from 7.53 to 8.66 in the plane of a and c, with a mean of 8.34. Of the 1.27 that the ions add to the mean, 0.38 comes from the vibration at 352 cm⁻¹ (kinetic energy 94% B) and 0.37 from that at 388 cm⁻¹ (98% B). The polar vibrations' mean frequency, weighted by what each adds and taken over inverse squares, is 454 cm⁻¹.", "Optical vibrations at Γ, without the longitudinal shift, run from 352 to 1609 cm⁻¹, and number 42. The lowest one's kinetic energy is 94% B, and the highest one's 65% B and 35% C. With the field that a long polar wave brings, the highest frequency in any direction is 1639 cm⁻¹."]}, "run_times": {"this_calculation": ["Our DFT code, revPBE+D3 DFPT Γ-point phonons, permittivity and Born charges with their ground state (15 atoms, 80 k-points, 96-point k-mesh for the field's response in a reduced basis): 53 s on 16 vCPUs (Intel Xeon)."]}}